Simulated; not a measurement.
{"formula": "SrSiAs2", "space_group": "I-42d", "property": "large polarons", "method": {"name": "r²SCAN+rVV10, by Fröhlich's model and Feynman's solution of it, from the band masses, the Born charges and the vibrations at Γ, with the response to a field in r²SCAN", "program": "dft", "known_error": "In our tests on six simple semiconductors and halides, the electrons' coupling lay within 20% of the value that follows from measurements in five (listed by Devreese, arXiv:cond-mat/0004497) and was half of it in CuCl (whose measured phonon we took from memory), and holes, edges of d or f bands and compounds of Pb, Bi or Po weren't tested."}, "notes": ["Spin–orbit coupling is left out. Where an edge is made of the levels of As, other than s levels, it can change that carrier's mass severalfold, and the other values change with the mass.", "Masses are in electron masses, at the polar phonons' energy from each band edge, and α is the Fröhlich coupling. The model leaves out short-range forces, which can trap a carrier whatever its α.", "Here k is in the reciprocal vectors of the cell that is given."], "caution": "Some of these results are doubtful; see the notes after them.", "values": {"electron_frohlich_coupling": 0.763, "electron_polaron_binding_meV": 16, "electron_polaron_mass_m_e": 0.45, "hole_frohlich_coupling": 0.655, "hole_polaron_binding_meV": 14, "hole_polaron_mass_m_e": 0.34, "mean_longitudinal_polar_phonon_meV": 20}, "structure": {"cell": {"a": 7.091, "c": 7.968}, "sites": [["Sr", "4a", 0, 0, 0], ["Si", "4b", 0, 0, 0.5], ["As", "8d", 0.3356, 0.25, 0.125]], "relaxed_in": "r²SCAN+rVV10", "starting_structure": "a calculated one from the Alexandria database"}, "ground_state": {"method": "r²SCAN+rVV10", "program": "dft", "energy_above_hull_meV_per_atom": 26, "magnetic_order": "none"}, "notes_on_the_results": {"notes": ["ε∞ is 9.52 and ε₀ is 16.6, and 1/ε∞ − 1/ε₀, as a mean over directions, is 0.0446. The longitudinal polar modes that screen most lie between 10 and 53 meV. One mean stands for them only roughly.", "Electrons, at a point near k = (0.65, 0, 0): the conductivity mass is 0.39, and α uses ⟨√m⟩² = 0.39. Summed over the polar modes, α is 0.76, and with a mean phonon of 20 meV the length √(ħ/2mω) is 21.9 Å. The polaron is bound by 15.5 meV, and its mass is 0.45.", "Holes, at Γ: the conductivity mass is 0.30, and α uses ⟨√m⟩² = 0.33. Summed over the polar modes, α is 0.66, and with a mean phonon of 21 meV the length √(ħ/2mω) is 23.7 Å. The polaron is bound by 13.8 meV, and its mass is 0.34. With the band's anisotropy, the coupling is taken to add to the polaron's mass as α = 0.80 would in a round band.", "With so narrow a calculated gap, ε∞ and a light band's mass can be far off, and the polarons' values with them.", "The remaining notes are on the crystal's structure and ground state.", "At its size, the gap in r²SCAN+rVV10 is typically 20 to 40% too narrow, by our tests, and can be under half the real one."]}, "run_times": {"this_property": ["r²SCAN+rVV10 finite-difference Γ-point phonons with their ground state (8 atoms, 5×5×5 k-mesh): 36 s on 16 vCPUs (AMD EPYC).", "r²SCAN DFPT permittivity and Born charges with their ground state (8 atoms, 5×5×5 k-mesh, further k-points of its own for the field's response): 21 s on 16 vCPUs (AMD EPYC).", "r²SCAN+rVV10 single point with band energies (8 atoms, 75 k-points, bands at 98 k-points): 11 s on 16 vCPUs (AMD EPYC).", "r²SCAN+rVV10 single point with band energies, 3 runs (8 atoms, 75 k-points): from 8 s (bands at 11 k-points) to 16 s (bands at 49 k-points) on 4 vCPUs (AMD EPYC), summing to 33 s.", "Together these used 20 vCPU-minutes."]}}